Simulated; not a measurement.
{"material": "amorphous SiO₂/largely crystalline HfO₂ with an oxide layer of 50% La and 50% Ra", "family": "dipole layers between amorphous silica and largely crystalline hafnia", "design": {"dopant": "La", "codopant": "Ra", "share": 50}, "added_cations_1e14_per_cm2": {"La": 3.63, "Ra": 3.63}, "method": "Learned potentials made this structure. NEP89 quenched the two films, and PET-MAD relaxed them, and then, with every mass set to 25 u, melted the middle of the stack at 5000 K, held it at 3200 K for 4.5 ps, cooled it to 1400 K in 9 ps and then to 100 K, and relaxed it. r²SCAN at 500 eV (PAW, Γ point, dipole correction) then relaxed it for up to 12 steps, towards 0.12 eV/Å. Atoms tagged 0 stayed where the potentials put them, and those tagged 2 moved as one body. The undoped stacks' and crystalline oxides' values were calculated beforehand in the DFT code, with the same PAW files. A threshold shift is the vacuum step of a blank, which is the same stack with a layer of HfO₂, less this stack's.", "check_against_measurements": "This method missed its check: for six elements, differences between mean shifts were 0.32 V off, where 0.25 was allowed and predicting no change gives 0.44. That supports a large change's direction, and not its size. The other quantities are unchecked. No measured shift was compared for Ra.", "limits": "There is no silicon channel, gate metal or fixed charge, and the layer was put at the interface by hand. The potentials have no explicit long-range electrostatics. PET-MAD's energies favour large dipoles more than r²SCAN's do, so it probably exaggerates differences between layers. The slab's free faces can set its gap. The melt's height is fixed by an assumed volume for each oxide, which the added thickness mostly repeats.", "note": "This is one small glass. Its step scatters from glass to glass by 0.6 to 1.2 V, depending on the layer, so only the mean of many is a prediction. A state's shares are as the DFT code divides it among the atoms, and another division would give other shares.", "zero_of_the_shifts": "The blank only adds HfO₂ to HfO₂, which should shift nothing, yet its vacuum step lies 0.26 ± 0.05 V from that of the stack with no layer, for an unknown cause. So the zero of these shifts is unsure by about that much, and those from the blank were mostly more negative than the measured ones.", "threshold_shift_of_all_cells_V": {"mean": -1.103, "standard_error": 0.084, "cells": 127, "mean_from_the_stack_with_no_layer": -0.842}, "r2SCAN": {"vacuum_step_hafnia_less_silica_eV": -0.081, "slab_gap_eV": 3.961, "highest_filled_state_shares": {"Si": 0.0, "O": 0.93, "Hf": 0.04, "La": 0.0, "Ra": 0.03}, "lowest_empty_state_shares": {"Si": 0.06, "O": 0.53, "Hf": 0.02, "La": 0.24, "Ra": 0.15}, "threshold_shift_V": -1.447, "largest_force_left_eV_per_angstrom": 0.622, "dopants": {"La": {"effective_coordination_number": 3.95, "oxygen_bond_angstrom": 2.305, "share_of_its_oxygens_on_Si": 0.46, "share_of_its_oxygens_on_Hf": 0.38}, "Ra": {"effective_coordination_number": 6.05, "oxygen_bond_angstrom": 2.785, "share_of_its_oxygens_on_Si": 0.25, "share_of_its_oxygens_on_Hf": 0.67}}, "Si_O_Si_bridges": 46, "oxygens_on_one_Si": 5, "O_O_bonds": 0}, "structure_from_the_learned_potentials": {"cell_angstrom": [10.5, 10.5, 30.0], "elements": "Si O O O O O O O O O Si O Si O O Si Si Si O O O O Si O O O O O Si O O Si O O O Si Si O O O O O O O O Si O Si O O Si Si Si O Si Si Si Si O O Si O O Si O O O Si O O Si O O O Hf Hf Hf O O Hf Hf O O O O Hf O O O Hf O O Hf O O O Hf O O Hf Hf Hf O Hf O O O O Hf O Hf O O O Hf Hf O O O O Hf O Hf O Hf O O O O Hf O O O O O O O Hf O O O O Hf Hf La O O O O O O La La La Ra O Ra O O O Ra Ra", "tags": "101111111000101100001001001001001111110001001000101111111000110011000111211211111111222211121212121221211221222221112122212122121222112111211222111111111111111111", "positions_angstrom": [[6.838, 4.228, 11.666], [1.604, 3.578, 8.899], [9.056, 1.601, 9.885], [0.229, 3.102, 11.171], [8.178, 7.058, 14.39], [8.096, 9.715, 10.151], [3.583, 7.989, 14.445], [6.382, 4.588, 10.13], [5.539, 9.167, 10.77], [5.848, 6.997, 9.262], [1.526, 3.075, 7.366], [8.261, 9.441, 5.635], [6.291, 0.894, 13.642], [1.726, 1.472, 7.301], [9.688, 6.842, 12.123], [9.931, 6.727, 10.498], [8.939, 3.014, 6.281], [4.393, 4.19, 7.308], [9.164, 0.213, 7.758], [5.529, 4.785, 6.25], [3.869, 0.618, 10.823], [5.599, 0.946, 6.463], [9.341, 0.075, 6.14], [8.076, 3.162, 11.729], [7.541, 5.536, 7.819], [2.897, 3.779, 6.702], [2.079, 0.855, 12.81], [0.413, 10.182, 5.878], [8.28, 0.438, 9.078], [5.459, 3.858, 12.424], [4.138, 5.215, 8.541], [7.196, 8.347, 6.267], [10.438, 5.322, 9.939], [7.411, 8.287, 12.278], [0.891, 10.284, 10.702], [9.373, 2.244, 11.323], [1.432, 9.117, 9.714], [4.626, 1.142, 13.386], [1.435, 9.415, 8.118], [3.192, 10.084, 6.23], [8.231, 4.339, 5.578], [1.074, 6.644, 14.61], [5.116, 2.912, 8.004], [6.744, 0.899, 8.793], [8.441, 6.919, 9.949], [7.1, 5.345, 6.26], [7.702, 2.66, 7.305], [7.386, 6.855, 8.763], [2.975, 8.766, 10.189], [7.171, 6.848, 5.579], [1.048, 4.193, 10.305], [5.142, 5.619, 9.759], [3.506, 1.366, 12.197], [6.879, 0.453, 12.159], [4.264, 9.784, 10.017], [8.166, 6.931, 12.786], [7.003, 9.551, 11.347], [1.708, 10.411, 6.862], [7.702, 8.119, 7.796], [9.097, 1.572, 5.489], [0.685, 0.105, 12.315], [6.636, 10.154, 14.595], [4.488, 10.1, 8.459], [6.295, 1.896, 7.602], [0.55, 7.807, 10.071], [9.847, 1.08, 12.405], [5.653, 8.899, 6.285], [4.717, 10.113, 6.85], [10.487, 3.394, 6.792], [2.118, 4.932, 11.27], [3.658, 4.472, 12.016], [4.339, 5.769, 11.148], [4.721, 5.968, 24.511], [1.163, 6.06, 20.839], [5.082, 5.92, 19.295], [6.16, 9.471, 22.984], [10.378, 2.49, 19.016], [3.674, 2.558, 20.348], [1.339, 7.696, 18.787], [7.642, 0.882, 20.386], [2.619, 7.74, 20.418], [3.786, 9.454, 20.538], [6.363, 2.472, 20.797], [8.809, 3.755, 18.551], [2.279, 5.97, 24.459], [0.909, 2.47, 22.979], [9.972, 9.47, 24.51], [5.045, 0.721, 22.693], [3.96, 7.592, 18.786], [4.972, 2.53, 18.742], [9.19, 0.431, 19.12], [10.294, 7.72, 22.696], [5.152, 9.431, 18.886], [5.046, 7.719, 22.697], [6.477, 7.515, 18.807], [10.295, 4.221, 22.695], [0.176, 9.527, 18.92], [2.279, 2.47, 24.452], [6.459, 0.901, 18.704], [8.825, 4.218, 24.088], [6.162, 2.47, 22.989], [7.728, 4.071, 20.294], [9.972, 5.969, 24.51], [7.666, 7.569, 20.392], [9.332, 8.141, 19.497], [5.045, 4.218, 22.696], [2.321, 0.717, 22.497], [6.278, 4.236, 18.793], [0.91, 5.971, 22.984], [2.279, 9.473, 24.457], [3.573, 4.217, 24.085], [7.53, 2.472, 24.466], [7.573, 4.215, 22.504], [3.713, 4.494, 18.665], [2.441, 4.261, 20.35], [10.411, 6.18, 19.109], [7.573, 0.725, 22.504], [1.199, 2.497, 20.805], [7.572, 7.719, 22.503], [4.72, 9.469, 24.508], [3.573, 0.718, 24.082], [9.941, 6.428, 17.169], [6.159, 5.968, 22.986], [6.395, 5.902, 20.875], [3.574, 7.718, 24.086], [7.53, 9.473, 24.457], [6.7, 9.47, 20.676], [2.323, 4.221, 22.498], [1.203, 9.47, 20.793], [8.824, 7.719, 24.086], [9.973, 2.468, 24.508], [10.294, 0.719, 22.692], [6.832, 2.238, 14.367], [3.695, 5.962, 20.758], [4.72, 2.467, 24.511], [0.936, 4.351, 18.915], [1.324, 0.778, 18.87], [2.652, 0.75, 20.39], [7.53, 5.971, 24.459], [8.941, 2.455, 20.644], [0.203, 9.572, 16.916], [2.322, 7.719, 22.502], [0.91, 9.47, 22.983], [8.826, 0.719, 24.087], [5.679, 8.075, 15.177], [5.523, 5.756, 15.921], [3.924, 0.644, 18.703], [10.446, 2.156, 17.051], [4.574, 2.58, 16.785], [5.077, 9.308, 16.95], [7.375, 5.577, 12.419], [10.144, 8.107, 15.23], [2.305, 7.227, 12.847], [5.054, 3.816, 14.875], [2.715, 6.306, 16.581], [0.585, 9.305, 13.253], [8.164, 4.916, 16.381], [8.838, 5.813, 20.308], [3.312, 2.889, 11.771], [3.406, 5.002, 13.531], [8.168, 0.923, 16.52], [2.339, 0.806, 16.373]]}, "structure_after_r2SCAN": {"cell_angstrom": [10.5, 10.5, 30.0], "elements": "Si O O O O O O O O O Si O Si O O Si Si Si O O O O Si O O O O O Si O O Si O O O Si Si O O O O O O O O Si O Si O O Si Si Si O Si Si Si Si O O Si O O Si O O O Si O O Si O O O Hf Hf Hf O O Hf Hf O O O O Hf O O O Hf O O Hf O O O Hf O O Hf Hf Hf O Hf O O O O Hf O Hf O O O Hf Hf O O O O Hf O Hf O Hf O O O O Hf O O O O O O O Hf O O O O Hf Hf La O O O O O O La La La Ra O Ra O O O Ra Ra", "tags": "101111111000101100001001001001001111110001001000101111111000110011000111211211111111222211121212121221211221222221112122212122121222112111211222111111111111111111", "positions_angstrom": [[6.835, 4.204, 11.597], [1.604, 3.578, 8.899], [9.054, 1.623, 9.85], [0.242, 3.128, 11.155], [8.079, 7.011, 14.337], [8.105, 9.691, 10.101], [3.71, 8.086, 14.38], [6.378, 4.555, 10.058], [5.526, 9.131, 10.74], [5.848, 6.997, 9.262], [1.526, 3.075, 7.366], [8.261, 9.441, 5.635], [6.264, 0.86, 13.503], [1.726, 1.472, 7.301], [9.625, 6.797, 12.116], [9.937, 6.735, 10.514], [8.939, 3.014, 6.281], [4.393, 4.19, 7.308], [9.164, 0.213, 7.758], [5.529, 4.785, 6.25], [3.852, 0.602, 10.772], [5.599, 0.946, 6.463], [9.341, 0.075, 6.14], [8.115, 3.2, 11.696], [7.541, 5.536, 7.819], [2.897, 3.779, 6.702], [2.071, 0.917, 12.748], [0.413, 10.182, 5.878], [8.28, 0.438, 9.078], [5.47, 3.791, 12.343], [4.138, 5.215, 8.541], [7.196, 8.347, 6.267], [10.5, 5.363, 9.931], [7.433, 8.293, 12.185], [0.927, 10.391, 10.59], [9.392, 2.26, 11.286], [1.422, 9.136, 9.708], [4.605, 1.154, 13.307], [1.435, 9.415, 8.118], [3.192, 10.084, 6.23], [8.231, 4.339, 5.578], [1.152, 6.61, 14.2], [5.116, 2.912, 8.004], [6.744, 0.899, 8.793], [8.461, 6.894, 9.915], [7.1, 5.345, 6.26], [7.702, 2.66, 7.305], [7.386, 6.855, 8.763], [2.963, 8.746, 10.17], [7.171, 6.848, 5.579], [1.086, 4.217, 10.316], [5.15, 5.612, 9.754], [3.502, 1.391, 12.123], [6.854, 0.522, 11.981], [4.256, 9.762, 10.007], [8.094, 6.923, 12.733], [6.995, 9.558, 11.292], [1.708, 10.411, 6.862], [7.702, 8.119, 7.796], [9.097, 1.572, 5.489], [0.716, 0.133, 12.214], [6.59, 10.024, 14.299], [4.488, 10.1, 8.459], [6.295, 1.896, 7.602], [0.516, 7.864, 10.102], [9.868, 1.084, 12.343], [5.653, 8.899, 6.285], [4.717, 10.113, 6.85], [10.487, 3.394, 6.792], [2.166, 4.94, 11.277], [3.717, 4.435, 12.016], [4.382, 5.762, 11.157], [4.818, 6.104, 24.053], [1.278, 6.123, 20.393], [5.283, 6.018, 18.512], [6.257, 9.607, 22.526], [10.538, 2.688, 18.593], [3.79, 2.62, 20.041], [1.449, 7.776, 18.357], [7.758, 1.02, 19.951], [2.747, 7.803, 19.917], [3.844, 9.529, 20.145], [6.482, 2.647, 20.388], [9.3, 4.49, 18.415], [2.377, 6.106, 24.001], [1.007, 2.606, 22.521], [10.069, 9.606, 24.052], [5.142, 0.857, 22.235], [4.115, 7.767, 18.247], [5.106, 2.611, 18.454], [9.266, 0.368, 18.818], [10.391, 7.856, 22.238], [5.264, 9.542, 18.599], [5.144, 7.855, 22.239], [6.654, 7.734, 18.258], [10.393, 4.357, 22.237], [0.284, 9.599, 18.466], [2.377, 2.606, 23.994], [6.599, 1.053, 18.327], [8.923, 4.354, 23.63], [6.26, 2.606, 22.531], [7.864, 4.325, 19.898], [10.069, 6.105, 24.052], [7.767, 7.712, 19.929], [9.411, 8.135, 18.897], [5.143, 4.354, 22.238], [2.418, 0.853, 22.039], [6.586, 4.245, 18.295], [1.008, 6.106, 22.526], [2.377, 9.609, 23.999], [3.67, 4.353, 23.627], [7.628, 2.608, 24.008], [7.671, 4.351, 22.046], [3.988, 4.418, 18.288], [2.661, 4.354, 19.921], [10.428, 6.211, 18.784], [7.67, 0.861, 22.046], [1.292, 2.607, 20.384], [7.67, 7.855, 22.045], [4.818, 9.605, 24.05], [3.671, 0.854, 23.624], [10.239, 6.4, 16.732], [6.257, 6.104, 22.528], [6.453, 6.063, 20.294], [3.672, 7.854, 23.628], [7.627, 9.609, 23.999], [6.761, 9.6, 20.26], [2.42, 4.357, 22.04], [1.272, 9.619, 20.339], [8.922, 7.855, 23.628], [10.071, 2.604, 24.05], [10.391, 0.855, 22.234], [6.87, 2.162, 14.245], [3.837, 6.084, 20.103], [4.818, 2.603, 24.053], [1.286, 4.406, 18.403], [1.397, 0.938, 18.353], [2.675, 0.855, 19.937], [7.628, 6.107, 24.001], [9.021, 2.624, 20.004], [0.21, 9.677, 16.469], [2.42, 7.855, 22.044], [1.008, 9.606, 22.525], [8.923, 0.855, 23.629], [5.731, 8.013, 15.333], [5.363, 5.835, 16.369], [4.054, 0.757, 18.403], [10.026, 2.471, 16.719], [4.627, 2.56, 16.447], [5.288, 9.722, 16.66], [7.285, 5.59, 12.33], [10.203, 8.013, 15.0], [2.528, 7.318, 12.716], [5.286, 3.933, 14.896], [2.448, 5.826, 16.305], [0.664, 9.267, 13.027], [8.591, 4.582, 16.008], [8.972, 6.079, 20.263], [3.335, 2.894, 11.634], [3.52, 4.916, 13.55], [8.216, 0.609, 16.225], [2.974, 0.386, 15.917]]}, "run_times": ["melt and quench of 2 cells with the learned potential PET-MAD, 64 runs (162 atoms): 2,928 to 5,736 s each on 4 vCPUs (AMD EPYC, Intel Xeon).", "r²SCAN relaxation, 128 runs (162 atoms): 255 to 2,929 s each on 16 vCPUs (AMD EPYC, Intel Xeon).", "HSE06 single point, 4 runs (162 atoms): 498 to 577 s each on 16 vCPUs (AMD EPYC)."]}